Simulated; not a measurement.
{"formula": "Pd2PtAu6", "space_group": "C2/m", "property": "plasma frequency and Fermi velocity", "method": {"name": "r²SCAN", "program": "The DFT code and BoltzTraP2 26.3.1", "known_error": "In our tests on 28 metals, its plasma frequencies missed the measured ones by 13% in the median and were mostly too high, most of all in the magnets Fe and FeSn, at 1.7 and 2.6 times the measured."}, "notes": ["BoltzTraP2 interpolated the bands from 8150 irreducible k-points. The sums over the Fermi surface are at 300 K, without spin–orbit coupling. The plasma frequency is Drude's, unscreened. All electrons are taken to have one mean free path λ, which isn't calculated. Correlations that make electrons heavier are left out."], "values": {"plasma_frequency_eV": 6.03, "rms_fermi_velocity_1e5_m_per_s": 8.88, "resistivity_times_mean_free_path_1e-16_ohm_m2": 12.5, "lowest_plasma_frequency_eV": 5.5, "highest_plasma_frequency_eV": 6.45, "resistivity_times_mean_free_path_along_best_axis_1e-16_ohm_m2": 11.6, "resistivity_times_mean_free_path_along_worst_axis_1e-16_ohm_m2": 14.6}, "structure": {"cell": {"a": 7.532, "b": 4.833, "c": 8.42, "beta": 99.22}, "sites": [["Pd", "4i", 0.3332, 0, 0.5561], ["Pt", "2a", 0, 0, 0], ["Au", "4i", 0.0009, 0, 0.3366], ["Au", "4i", 0.3331, 0, 0.8894], ["Au", "4i", 0.3331, 0, 0.227]], "relaxed_in": "r²SCAN", "starting_structure": "a calculated one from the Alexandria database"}, "ground_state": {"method": "r²SCAN", "program": "dft", "energy_above_hull_meV_per_atom": 61, "magnetic_order": "none"}, "notes_on_the_results": {"notes": ["The plasma frequency is 6.45 eV at 4° from c, 6.10 along b and 5.50 at 4° from the normal to the bc plane, with a root mean square of 6.03. On their own k-mesh, these sums have 0.30 states per eV and atom at the Fermi level.", "The resistivity times λ is 11.6 × 10⁻¹⁶ Ω m² along b, 11.7 at 12° from c and 14.6 at 12° from the normal to the bc plane, with a harmonic mean of 12.5."]}, "run_times": {"this_property": ["r²SCAN single point with band energies, 18 runs (9 atoms, 300 k-points): from 12 s (bands at 320 k-points) to 77 s (bands at 1,019 k-points) on 16 vCPUs, summing to 12 min.", "BoltzTraP2, band interpolation and Boltzmann transport, 4 runs (9 atoms, 6 bands): from 18 s (1,045 irreducible k-points) to 1.7 min (2,835 irreducible k-points) on 4 vCPUs, summing to 2.8 min.", "BoltzTraP2, band interpolation and Boltzmann transport (9 atoms, 6 bands, 8,150 irreducible k-points): 2.9 min on 32 vCPUs (AMD EPYC).", "Together these used 4.8 vCPU-hours."]}}